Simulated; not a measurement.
{"formula": "SrCaN", "space_group": "C2/m", "property": "phonon-limited electrical resistivity", "method": {"name": "Harmonic phonons and their coupling to the electrons by linear response in r²SCAN, without spin–orbit coupling, and then the Boltzmann equation, whose result our own script scales to the converged plasma energy", "program": "dft", "known_error": "In our tests it gave 0.35 to 1.6 times the measured resistivities of 37 compounds, and typically 0.85 times."}, "notes": ["Sr and Ca are ordered here on sites with like surroundings, over which a real sample may mix them at random. The resistivity is the ordered model's. Scattering by disorder is left out, and can far outweigh the phonons', so the disordered alloy's may be many times higher.", "The mesh of phonons stands for a supercell 13 Å wide. The electrons' smearing of 0.4 eV, with which the phonons were calculated, can hide a weak charge-density wave. For the sums over the Fermi surface, the phonons and their coupling were interpolated onto a much denser mesh.", "The resistivity that is given without an axis is the inverse of the conductivity's mean over directions, the mean free path is a mean too, and the plasma energy a root mean square.", "In our tests on 20 superconductors, λ in r²SCAN was typically 1.5 times the value inferred from experiment."], "values": {"resistivity_300K_microohm_cm": 9.9, "principal_resistivity_300K_microohm_cm": [6.5, 7.2, 120], "directions_of_principal_resistivity": ["along b", "along c", "at 12° to a"], "resistivity_rise_300K_percent_per_K": 0.4, "resistivity_77K_microohm_cm": 1.2, "resistivity_of_8nm_wire_along_best_of_three_axes_300K_microohm_cm": 26, "current_weighted_mean_free_path_300K_nm": 37, "drude_lifetime_300K_fs": 69, "electronic_thermal_conductivity_by_wiedemann_franz_300K_W_per_m_K": 74, "plasma_energy_eV": 2.7, "principal_plasma_energy_eV": [0.88, 3.1, 3.2], "directions_of_principal_plasma_energy": ["at 12° to a", "along c", "along b"], "root_mean_square_fermi_speed_1e6_m_per_s": 0.51, "states_of_both_spins_at_fermi_level_per_eV_per_atom": 0.28, "electron_phonon_coupling_lambda": 0.09, "transport_electron_phonon_coupling": 0.06, "phonon_energy_below_which_half_of_the_transport_coupling_lies_meV": 23, "phonon_energy_below_which_half_of_the_resistivity_at_77K_lies_meV": 16}, "structure": {"cell": {"a": 13.733, "b": 3.704, "c": 6.4, "beta": 102.31}, "sites": [["Sr", "4i", 0.1453, 0, 0.3684], ["Ca", "4i", 0.3396, 0, 0.1246], ["N", "4i", 0.249, 0, 0.7585]], "relaxed_in": "r²SCAN+rVV10", "starting_structure": "a calculated one from the Alexandria database"}, "ground_state": {"method": "r²SCAN+rVV10", "program": "dft", "energy_above_hull_meV_per_atom": 5, "magnetic_order": "none"}, "notes_on_the_results": {"notes": ["The values aren't for the structure given, but for the one to which it relaxes again in r²SCAN without dispersion forces, where its volume is 1.4% larger.", "In μΩ cm, the resistivity is 1207 times the transport coupling, λ_tr, over the square of the plasma energy in eV, times 0.91 for how fully 300 K excites the phonons, and times 0.99 for the rest: the current favours the states that scatter least, and the bands change within kT of the Fermi level. The rise with temperature and the value at 77 K are by Ziman's formula, which at 77 K lay 10 to 80% above the full Boltzmann equation in our tests.", "The wire is a square one along b, the best of three directions at right angles, whose walls scatter every electron diffusely. Wires in other directions may differ: in our two tests on cubic metals, they gave up to 7% more in NiAl, and about twice as much in ReO₃.", "The mean free path isn't scaled to the converged plasma energy, and its convergence with the mesh for the Fermi surface wasn't checked. With an eighth of the points on the mesh for the Fermi surface, the resistivity comes out within 1%, and the wire's differs by under 1%. The full mesh's density of states is within 3% of the converged one. There were 2 runs, in which the phonons' mesh, the k-points and the Fermi surface's mesh stood for supercells of the following widths. At 11, 33 and 89 Å, the softest phonons depended much on their interpolation, and λ was 0.086. The run at 13, 39 and 103 Å gave this result. At q = (0, 0, 0.5), q = (0.5, 0.5, 0) and q = (1, 0, −0.5) in the reciprocal axes of the cell that is given, where a distortion would double the primitive cell, the phonons are merely interpolated, so an instability there could be missed."]}, "run_times": {"this_property": ["r²SCAN single point (6 atoms, 72 k-points): 9 s on 4 vCPUs (Intel Xeon).", "r²SCAN relaxation, 2 runs (6 atoms): 9 s (240 k-points, 4 steps) and 14 s (588 k-points, 3 steps) on 16 vCPUs (Intel Xeon).", "r²SCAN DFPT electron–phonon coupling with its ground state, Boltzmann resistivity and Eliashberg equations, 2 runs (6 atoms): 24 min (243 k-points, 9-point q-mesh, 4,608-point fine k- and q-mesh) and 39 min (324 k-points, 12-point q-mesh, 6,144-point fine k- and q-mesh) on 60 vCPUs (Intel Xeon).", "Together these used 63 vCPU-hours."]}}